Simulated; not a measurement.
{"formula": "YRhZn", "space_group": "Pnma", "property": "plasma frequency and Fermi velocity", "method": {"name": "r²SCAN", "program": "The DFT code and BoltzTraP2 26.3.1", "known_error": "In our tests on 28 metals, its plasma frequencies missed the measured ones by 13% in the median and were mostly too high, most of all in the magnets Fe and FeSn, at 1.7 and 2.6 times the measured."}, "notes": ["BoltzTraP2 interpolated the bands from 1078 irreducible k-points. The sums over the Fermi surface are at 300 K, without spin–orbit coupling. The plasma frequency is Drude's, unscreened. All electrons are taken to have one mean free path λ, which isn't calculated. Correlations that make electrons heavier are left out."], "caution": "The crystal's structure or ground state is in some doubt; see the notes after the results.", "values": {"plasma_frequency_eV": 3.89, "rms_fermi_velocity_1e5_m_per_s": 4.68, "resistivity_times_mean_free_path_1e-16_ohm_m2": 16.6, "lowest_plasma_frequency_eV": 2.95, "highest_plasma_frequency_eV": 4.55, "resistivity_times_mean_free_path_along_best_axis_1e-16_ohm_m2": 11.9, "resistivity_times_mean_free_path_along_worst_axis_1e-16_ohm_m2": 27.3}, "structure": {"cell": {"a": 6.912, "b": 4.056, "c": 7.993}, "sites": [["Y", "4c", 0.0347, 0.25, 0.1859], ["Rh", "4c", 0.2605, 0.25, 0.8801], ["Zn", "4c", 0.1409, 0.25, 0.5652]], "relaxed_in": "r²SCAN", "starting_structure": "a calculated one from the Materials Project"}, "ground_state": {"method": "r²SCAN", "program": "dft", "energy_above_hull_meV_per_atom": 0, "magnetic_order": "none"}, "notes_on_the_results": {"notes": ["The plasma frequency is 4.55 eV along b, 3.99 along a and 2.95 along c, with a root mean square of 3.89. On their own k-mesh, these sums have 0.49 states per eV and atom at the Fermi level.", "The resistivity times λ is 11.9 × 10⁻¹⁶ Ω m² along b, 16.6 along a and 27.3 along c, with a harmonic mean of 16.6.", "The remaining notes are on the crystal's structure and ground state.", "Learned potentials relaxed some other structures of this formula and put them higher, and DFT didn't calculate them, so one may still be lower."]}, "run_times": {"this_property": ["r²SCAN single point with band energies, 7 runs (12 atoms, 192 k-points): from 8 s (bands at 69 k-points) to 34 s (bands at 1,078 k-points) on 16 vCPUs (AMD EPYC), summing to 2.1 min.", "BoltzTraP2, band interpolation and Boltzmann transport, 4 runs (12 atoms, 6 bands): from 4 s (69 irreducible k-points) to 9 s (1,078 irreducible k-points) on 4 vCPUs (AMD EPYC), summing to 22 s.", "Together these used 35 vCPU-minutes."]}}